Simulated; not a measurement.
{"formula": "Ce2Ir7", "space_group": "R-3m", "property": "magnetic ground state among collinear orders", "method": {"name": "r²SCAN", "program": "dft", "known_error": "On compounds of Ce, Yb and the actinides in our tests, it told rightly whether a magnet has a net moment or is an antiferromagnet in 29 of 41, and gave moments to 30 of 43 that have no magnetic order. Its competing phases and elements may have used any of our builds. Put on one zero, their energies agreed within 0.13 meV per atom in nine of ten, but about one magnetic run in fifty ended in another state."}, "notes": ["The moments are spins alone, and a site's is that within a sphere whose radius is about 0.4 of its atom's shortest bond.", "A label such as Ce2 counts that element's sites, in the structure's order.", "The values with spin–orbit coupling rest on a further run, with no atom moved and the spins started along c. All the others leave it out.", "The polarisation is averaged over about 0.1 eV.", "r²SCAN leaves the 4f electron of trivalent Ce at the Fermi level, which can make an insulator a metal. A partly filled 4f shell has several states in r²SCAN, and a calculation can end in one that is up to 0.1 eV per atom above the lowest."], "caution": "Some of these results are doubtful; see the notes after them.", "structure": {"cell": {"a": 5.282, "c": 39.457}, "sites": [["Ce", "6c", 0, 0, 0.3535], ["Ce", "6c", 0, 0, 0.4503], ["Ir", "3a", 0, 0, 0], ["Ir", "6c", 0, 0, 0.1111], ["Ir", "6c", 0, 0, 0.2221], ["Ir", "9d", 0.5, 0, 0.5], ["Ir", "18h", 0.166, 0.834, 0.7233]], "relaxed_in": "r²SCAN", "starting_structure": "a calculated one from the Materials Project"}, "values": {"magnetic_order": "ferromagnetic", "kind_of_order_is_decided_in_this_method": false, "net_moment_μB_per_formula_unit": 0.23, "magnetisation_T": 0.017, "site_moments_μB": {"Ce2": 0.28, "Ir2": -0.04, "Ir3": -0.03}, "spin_polarisation_at_fermi_level_percent": 4, "with_spin_orbit": {"sizes_of_spin_moments_μB": {"Ce": {"from": 0.01, "to": 0.23}}, "net_spin_moment_μB_per_formula_unit": 0.22}, "without_it_on_the_same_k_points": {"sizes_of_spin_moments_μB": {"Ce": {"from": 0.02, "to": 0.28}}, "net_spin_moment_μB_per_formula_unit": 0.23}, "list_of_orders": [{"order": "spins opposed in none of the Ce2–Ce2 pairs at 3.92 Å and all at 9.72 Å", "energy_meV_per_magnetic_atom": 0.0}, {"order": "parallel spins", "energy_meV_per_magnetic_atom": 0}, {"order": "spins opposed in all of the Ce2–Ce2 pairs at 3.92 Å and none at 9.72 Å", "energy_meV_per_magnetic_atom": 2.3}, {"order": "spins opposed in all of the Ce2–Ce2 pairs at 3.92 Å and all at 9.72 Å", "energy_meV_per_magnetic_atom": 2.5}]}, "ground_state": {"method": "r²SCAN", "program": "dft", "energy_above_hull_meV_per_atom": 9}, "notes_on_the_results": {"notes": ["By their coarse meshes of k-points, the list's energies can be several meV off.", "The magnetic order is undecided, since the lowest states are too close to rank with confidence. The values are for one of them. DFT often gives a metal weak moments that the real one lacks, so this one's may not be real.", "No state is clearly lower than this one, of those found from nine collinear starts. The list's distances and energies, per magnetic atom, are from rougher runs with fewer k-points, on the structure relaxed from parallel spins. With the full k-points, and relaxed only where that promised a gain, the best other state lies 0.2 meV per magnetic atom lower. That is so slight that parallel spins are shown by convention. The list leaves out the state without moments, which lies at +4.5. The atoms that count as magnetic here are half of the Ce."]}}